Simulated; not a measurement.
{"formula": "AgMgGaSe3", "space_group": "Cm", "property": "point defect", "of": {"defect": "N on Se's site", "site": ["Se", "2a", 0.8182, 0, 0.0538]}, "method": {"name": "r²SCAN+rVV10 supercell at one k-point, searched from several starting structures in PBEsol, corrected for its size, and set against HSE06's band edges", "program": "VASP 6.6.1, with our DFT code for the band edges and the permittivity, and pydefect 0.10.1 for the correction", "known_error": "Twenty-four acceptors' levels were 0.26 eV from measured ones on average, and mostly too deep; formation energies were 0.5 eV off for Schottky and Frenkel pairs, nearly all in halides, and a like calculation of neutral oxygen vacancies was 0.8 eV off."}, "notes": ["Only the nearest neighbours are listed, so longer bonds may be left out.", "The remaining notes are on the crystal's structure and ground state.", "r²SCAN+rVV10 puts Cu's and Ag's filled d levels too high, so such a compound's gap is typically 0.6 to 1.1 eV too narrow, and can close."], "caution": "Some of these results are doubtful; see the notes after them.", "values": {"stable_charges": null, "transition_levels": null, "formation_energy_with_fermi_level_at_valence_band_top_eV": null, "formation_energy_with_fermi_level_in_mid_gap_eV": null}, "structure": {"cell": {"a": 13.7, "b": 4.051, "c": 6.013, "beta": 115.65}, "sites": [["Ag", "2a", 0, 0, 0], ["Mg", "2a", 0.3271, 0, 0.3167], ["Ga", "2a", 0.6588, 0, 0.6695], ["Se", "2a", 0.1665, 0, 0.4377], ["Se", "2a", 0.4977, 0, 0.7179], ["Se", "2a", 0.8182, 0, 0.0538]], "relaxed_in": "r²SCAN+rVV10", "starting_structure": "a calculated one, made by putting other elements into a structure from the Materials Project or the Crystallography Open Database and relaxing it with the learned potential PET-OMat"}, "ground_state": {"method": "r²SCAN+rVV10", "program": "our DFT code", "energy_above_hull_meV_per_atom": 37, "magnetic_order": "none"}, "notes_on_the_results": {"notes": ["Charges from +1 to −1 were calculated, in a supercell of 48 atoms whose images lie 10.1 Å apart. There, at one mean-value k-point, away from Γ, VASP relaxed ten defect structures with PBEsol, and then, with r²SCAN+rVV10, the best at each charge that the defect held. A relaxation stops, often at its first step in the second functional, once it is predicted to gain under 4 meV more in the first or 8 meV in the second, and that gain is counted. One that runs out of steps may have up to 50 meV left. The size correction (after Kumagai and Oba) uses a static permittivity of 8.3 to 9.9 by axis. Of three sites it is on the one that is lowest at a charge of −1, by 0.20 and 0.61 eV in PBEsol. Its other charges were started only there, and on another site its levels may differ.", "The band edges are HSE06's, by our DFT code, 1.3 eV apart. Aligned by the mean electrostatic potential, HSE06's valence-band top lies 0.36 eV below r²SCAN+rVV10's, and its conduction-band bottom 0.22 eV above r²SCAN+rVV10's, whose gap is 0.71 eV with the supercell's settings. Unless it is said below, a deep level stays put while those edges move, so its depth changes by that edge's shift.", "The defect's levels aren't settled, since at a charge of +1 the whole cell rearranged. Started from the same rearrangement, the perfect supercell gains nothing that matters in PBEsol, so the rearrangement is the defect's own, and reaches too far for this cell.", "The study goes on without counting those runs of the defect, so none of the numbers below is settled. That leaves no calculated state at a charge of +1, though one there may be stable. It may lie far lower, so any formation energy below may be far too high, and any charge beyond those that were calculated is a guess. As the Fermi level rises through the gap, the defect's charge goes from 0 to −1. (0/−1) isn't settled: at a charge of 0, the search for a trapped hole found only one that has at most a quarter of its orbital on any one atom, and whose depth this method can't give. It isn't known whether the defect can turn positive.", "At a charge of −1, it has 1 Ga at 1.87 Å, 2 Mg at 2.01 Å and 1 Ag at 2.23 Å, where Se had 1 Ga at 2.40 Å, 2 Mg at 2.54 Å and 1 Ag at 2.65 Å.", "Formation energy, not settled: 2.10 eV with the Fermi level in mid-gap (2.60 eV or less at the valence-band top and 1.45 eV at the conduction-band bottom), under the conditions of growth that favour the defect most, with chemical potentials, counted from the elements at 0 K, of −1.03 eV for N and −0.59 eV for Se, in equilibrium with elemental Ag, N₂ gas at 1000 K and 1 bar, solid MgSe from the Materials Project, solid AgGaSe₂ from the Materials Project and solid MgGa₂Se₄ (structure by analogy). These energies put the crystal 37 meV per atom above its competing phases of other formulas, so it is taken as level with them, which narrows the chemical potentials' range or fixes them.", "At a charge of +1 at least one starting structure didn't settle, or rearranged the whole cell, and is left out.", "These further numbers aren't settled. A state at a charge of +1 isn't counted, since the whole cell rearranged. If it is counted, then by r²SCAN+rVV10's own states, at +1 and −1, the uncounted state at a charge of +1 misses being stable by 2.03 eV. At a charge of 0 the search for a trapped hole found one that is bound by 0.06 eV, but only 17% of it lies on its leading atom. The distortion that traps the hole costs 0.23 eV, so that its light would peak at 1.01 eV."]}, "run_times": {"this_property": ["Our DFT code, r²SCAN single point, 2 runs (6 atoms): 11 s (64 k-points) and 38 s (243 k-points) on 4 vCPUs (Intel Xeon).", "Our DFT code, r²SCAN single point with band energies, 3 runs (6 atoms): from 9 s (135 k-points, bands at 4 k-points) to 66 s (144 k-points, bands at 283 k-points) on 4 vCPUs, summing to 85 s.", "Our DFT code, HSE06 single point with band energies (6 atoms, 135 k-points, bands at 2 k-points): 62 s on 16 vCPUs (AMD EPYC).", "Our DFT code, r²SCAN DFPT Γ-point phonons, permittivity and Born charges with their ground state (6 atoms, 144 k-points, further k-points of its own for the field's response): 1.7 min on 4 vCPUs (AMD EPYC 9R45).", "pydefect, finite-size charge corrections, 13 runs: 2 to 3 s each on 4 vCPUs (AMD EPYC), summing to 31 s.", "Its runs, timed or not, include those on the perfect crystal, and any on an element, but not those behind its hull of competing phases."]}}